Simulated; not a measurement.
{"formula": "Sr2RhCu3", "space_group": "Fmmm", "property": "Bader charges", "method": {"name": "r²SCAN, with Bader's analysis of the density", "program": "our DFT code", "known_error": "In our tests on over 100 crystals, our DFT code's and VASP's mean charges of an element differed by 0.01 e in the median, and by about 0.3 e at most, in perchlorates, where our DFT code's match a calculation with all the electrons."}, "notes": ["A Bader charge is not an oxidation state: in a salt it's usually smaller, and in an alloy it also counts how the atoms share the space.", "Our own script averages the atoms' charges, and gives any maximum of the density on a bond between two like atoms of a non-metal or metalloid to those atoms.", "Electrons between the atoms, as in an electride, count as an atom's unless the density has a maximum there."], "structure": {"cell": {"a": 8.373, "b": 8.654, "c": 14.497}, "sites": [["Sr", "8f", 0.25, 0.25, 0.25], ["Sr", "8h", 0, 0.2458, 0], ["Rh", "8i", 0, 0, 0.1654], ["Cu", "8i", 0, 0, 0.3335], ["Cu", "16n", 0.2474, 0, 0.4172]], "relaxed_in": "r²SCAN", "starting_structure": "a calculated one from the Alexandria database"}, "values": {"mean_charges_e": {"Sr": 1.36, "Rh": -1.14, "Cu": -0.52}, "mean_basin_volumes_Å3": {"Sr": 19.4, "Rh": 28.3, "Cu": 21.4}}, "ground_state": {"method": "r²SCAN", "program": "our DFT code", "energy_above_hull_meV_per_atom": 66, "magnetic_order": "none"}, "run_times": {"this_property": ["Our DFT code, r²SCAN single point with Bader charges (12 atoms, 360 k-points): 19 s on 16 vCPUs (Intel Xeon)."]}}